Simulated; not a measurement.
{"formula": "Rb3LiTl4Cl8", "space_group": "C2/m", "property": "electric field gradients and quadrupole couplings", "method": {"name": "r²SCAN+rVV10", "program": "dft", "known_error": "In our tests on 74 crystals, 83 quadrupole couplings of various elements lay typically 10% from the measured ones, and within 25% four times in five, though small ones can be far off."}, "notes": ["The gradients are for atoms at rest. Vzz is the tensor's principal value of largest size. A coupling is the size of eQVzz/h, for the isotope's tabulated quadrupole moment Q (Stone, IAEA, INDC(NDS)-0833, 2021). A site's number counts its element's sites in the structure's order.", "Spin–orbit coupling is left out, which can move the gradients at and beside Tl. In our tests it moved some heavy elements' by next to nothing, and Bi's in Bi₂Se₃ by over half.", "We haven't compared a gradient at Tl1, Tl2 and Tl3 with measurement, so the known error doesn't cover it.", "The remaining notes are on the crystal's structure and ground state.", "Without spin–orbit coupling, the gap in r²SCAN+rVV10 of a halide of Tl or Pb is typically about 10% too narrow.", "With spin–orbit coupling a gap in r²SCAN+rVV10 is usually too narrow, so it needn't be nearer the real one than the gap without."], "caution": "Some of these results are doubtful; see the notes after them.", "values": {"sites": {"Rb1": {"Vzz_1e21_V_per_m2": 3.26, "asymmetry": 0.98, "isotope": "87Rb", "quadrupole_coupling_size_MHz": 10.5, "highest_NQR_line_MHz": 6.04}, "Rb2": {"Vzz_1e21_V_per_m2": 1.91, "asymmetry": 0.58, "isotope": "87Rb", "quadrupole_coupling_size_MHz": 6.15, "highest_NQR_line_MHz": 3.25}, "Li": {"Vzz_1e21_V_per_m2": 0.099, "asymmetry": 0.12, "isotope": "7Li", "quadrupole_coupling_size_MHz": 0.096, "highest_NQR_line_MHz": 0.048}, "Tl1": {"Vzz_1e21_V_per_m2": -14.0, "asymmetry": 0.01}, "Tl2": {"Vzz_1e21_V_per_m2": -5.14, "asymmetry": 0.96}, "Tl3": {"Vzz_1e21_V_per_m2": 3.35, "asymmetry": 0.35}, "Cl1": {"Vzz_1e21_V_per_m2": 2.03, "asymmetry": 0.12, "Vzz_axis": "along its bonds to Li and Tl", "isotope": "35Cl", "quadrupole_coupling_size_MHz": 4.01, "highest_NQR_line_MHz": 2.01}, "Cl2": {"Vzz_1e21_V_per_m2": 0.21, "asymmetry": 0.25, "Vzz_axis": "at 70° to its shortest bond (to Tl)", "isotope": "35Cl", "quadrupole_coupling_size_MHz": 0.408, "highest_NQR_line_MHz": 0.206}, "Cl3": {"Vzz_1e21_V_per_m2": 2.95, "asymmetry": 0.16, "Vzz_axis": "towards a neighbouring Li", "isotope": "35Cl", "quadrupole_coupling_size_MHz": 5.82, "highest_NQR_line_MHz": 2.92}}}, "structure": {"cell": {"a": 15.437, "b": 8.9, "c": 8.952, "beta": 124.54}, "sites": [["Rb", "2a", 0, 0, 0], ["Rb", "4e", 0.25, 0.25, 0], ["Li", "2b", 0, 0.5, 0], ["Tl", "2c", 0, 0, 0.5], ["Tl", "2d", 0, 0.5, 0.5], ["Tl", "4f", 0.25, 0.25, 0.5], ["Cl", "4i", 0.248, 0, 0.746], ["Cl", "4i", 0.2512, 0, 0.2538], ["Cl", "8j", 0.0013, 0.2821, 0.2216]], "relaxed_in": "r²SCAN+rVV10", "starting_structure": "a calculated one from the Alexandria database"}, "ground_state": {"method": "r²SCAN+rVV10", "program": "dft", "energy_above_hull_meV_per_atom": 75, "magnetic_order": "none"}, "notes_on_the_results": {"notes": ["By Löwdin's projections, Cl1's p orbital along the axis of Vzz holds 1.85 electrons, and the two across it 1.87 each on average; Cl2's p orbital along the axis of Vzz holds 1.87 electrons, and the two across it 1.87 each on average; Cl3's p orbital along the axis of Vzz holds 1.87 electrons, and the two across it 1.88 each on average. These counts move charge from anions to cations, so they compare only between sites with like neighbours, and to about 0.03 electron. In our tests an imbalance of under 0.2 electron followed the gradient poorly.", "Where the asymmetry is near 1, Vzz's sign and axis say little."]}, "run_times": {"this_property": ["r²SCAN+rVV10 single point with electric field gradients (16 atoms, 72 k-points): 12 s on 16 vCPUs (Intel Xeon).", "r²SCAN+rVV10 single point (16 atoms, 72 k-points): 10 s on 16 vCPUs (AMD EPYC).", "Together these used 5.9 vCPU-minutes."]}}